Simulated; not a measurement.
{"formula": "Co2NiZnC", "space_group": "P4/mmm", "property": "magnetocrystalline anisotropy and orbital moments", "method": {"name": "r²SCAN with spin–orbit coupling, in the projected form, by second variation, summed by tetrahedra, without the spins' canting", "program": "dft", "known_error": "On 20 ferromagnetic metals in our tests, given their measured structures and orders, it had the measured easy direction for 16 and the anisotropy constant within a factor of two for 10, but another order can reverse its sign. r²SCAN has no unique form for spins that can tilt. On 60 random magnets with small cells, in the DFT code but with smearing, older PAW data and coarser k-meshes, the spin–orbit part in its multicollinear form, which we trust less, differed from the projected form's by a median of 21%, and had the other sign for 6."}, "notes": ["In the calculated order, spins are opposed in all of the Co–Co pairs at 2.65 Å and in none at 3.74 Å. The real crystal's pattern can be another.", "The anisotropy is for 0 K, and includes the dipolar energy. We haven't tested the orbital moments against measurements.", "The remaining notes are on the crystal's structure and ground state.", "r²SCAN puts the magnetic metals Cr, Fe and Co too low in energy beside many of their compounds, so one that has been made can seem unstable, most of all where that element is among its competing phases.", "r²SCAN can give a metal moments that are too large, or that the real one lacks, and can choose the wrong order."], "structure": {"cell": {"a": 3.743, "c": 3.739}, "sites": [["Co", "2e", 0, 0.5, 0.5], ["Ni", "1a", 0, 0, 0], ["Zn", "1c", 0.5, 0.5, 0], ["C", "1b", 0, 0, 0.5]], "relaxed_in": "r²SCAN", "starting_structure": "a calculated one from the Alexandria database"}, "values": {"anisotropy_constant_MJ_per_m3": 1.27, "anisotropy_energy_meV_per_magnetic_atom": 0.21, "easy_axis": "c", "direction_is_clear_of_the_k_point_error": true, "orbital_moments_μB": {"spins along c": {"Co": 0.05}, "spins along a": {"Co": 0.056}}}, "ground_state": {"method": "r²SCAN", "program": "dft", "energy_above_hull_meV_per_atom": 136, "magnetic_order": "antiferromagnetic"}, "notes_on_the_results": {"notes": ["Spin–orbit coupling is added to the collinear state by second variation. In r²SCAN the spin moments within atomic spheres are Co ±1.35 μB.", "The easy axis is c. Spins at right angles to it, along a, cost 0.208 meV per magnetic atom more, so K = 1.27 MJ/m³, to within about 0.01 from the k-points and how they are summed.", "In meV per magnetic atom, the energy along a less that along c is made of +0.191 from spin–orbit coupling in second variation with smearing, +0.005 from removing the smearing and +0.012 from the dipolar fields between the atoms (without a sample's shape). Half the change in each element's spin–orbit energy is Co +0.170, Ni +0.030, Zn −0.014, C +0.001. That splits what two elements cause together equally between them, and would add up to the first part if second order were exact.", "Orbital moments are means over a site's atoms, projected on orthogonalised (Löwdin) atomic orbitals, in second variation, and positive where parallel to the atom's spin.", "The dipolar part is summed over the spin density of the run without spin–orbit coupling. It leaves out each atom's field on itself, taking an atom to be all the points that lie nearest to it. With touching spheres as the atoms, it would be +0.011 meV per magnetic atom, in place of +0.012.", "In its projected form, r²SCAN sees the spin density only along the direction that is being tested, so a tilt of the spins away from that direction has no exchange field. Symmetry lets the spins cant when they lie along some of these directions. The projected form leaves out the energy of that canting, which can exceed the whole anisotropy, and reverse its sign.", "The finest k-mesh has 5,488 points. The directions' energies are summed on it by tetrahedra, which have no smearing but converge more slowly with the k-mesh. The density, the spin and orbital moments and the elements' shares have a Gaussian smearing of 0.1 eV. The PAW data and the cutoff, of 561 eV, are the defaults of the DFT code."]}, "run_times": {"this_property": ["r²SCAN single point (5 atoms, 686 k-points, spin-polarised): 13 s on 4 vCPUs (Intel Xeon).", "NumPy and SciPy, dipolar sum over the spin density: 2 s on 4 vCPUs (Intel Xeon).", "r²SCAN single point with force-theorem magnetic anisotropy, continued from the converged state (5 atoms, 686 k-points, 5,488-point k-mesh for the non-self-consistent bands, spin-polarised): 1.7 min on 4 vCPUs (Intel Xeon).", "Together these used 7.8 vCPU-minutes."]}}